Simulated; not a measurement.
{"material": "amorphous SiO₂/largely crystalline HfO₂ with an oxide layer of 75% Dy and 25% Al", "family": "dipole layers between amorphous silica and largely crystalline hafnia", "design": {"dopant": "Dy", "codopant": "Al", "share": 25}, "added_cations_1e14_per_cm2": {"Al": 1.81, "Dy": 5.44}, "method": "Learned potentials made this structure. NEP89 quenched the two films, and PET-MAD relaxed them, and then, with every mass set to 25 u, melted the middle of the stack at 5000 K, held it at 3200 K for 4.5 ps, cooled it to 1400 K in 9 ps and then to 100 K, and relaxed it. r²SCAN in our DFT code at 500 eV (PAW, Γ point, dipole correction) then relaxed it for up to 12 steps, towards 0.12 eV/Å. Atoms tagged 0 stayed where the potentials put them, and those tagged 2 moved as one body. The undoped stacks' and crystalline oxides' values were calculated beforehand in our DFT code, with the same PAW files. A threshold shift is the vacuum step of a blank, which is the same stack with a layer of HfO₂, less this stack's. The learned potential is poor for open 4f shells, so it melted Y in place of Dy, and only the DFT relaxation tells the two apart. There Dy is trivalent, with its 4f electrons held in the core, so their levels are left out of the gap.", "check_against_measurements": "This method missed its check: for six elements, differences between mean shifts were 0.32 V off, where 0.25 was allowed and predicting no change gives 0.44. That supports a large change's direction, and not its size. The other quantities are unchecked. Measured with Al alone, in other stacks: +40 mV for each 10¹⁴/cm² (Suarez-Segovia et al., IEEE Electron Device Letters), and +0.12 V for 0.56 nm of its oxide (Zheng et al., IEEE Transactions on Electron Devices, 2022). Measured with Dy alone, in other stacks: about −0.25 V from a 1 nm cap, of which an unknown share reached the interface (Van Elshocht et al., Journal of Vacuum Science and Technology B 27, 209, 2009).", "limits": "There is no silicon channel, gate metal or fixed charge, and the layer was put at the interface by hand. The potentials have no explicit long-range electrostatics. PET-MAD's energies favour large dipoles more than r²SCAN's do, so it probably exaggerates differences between layers. The slab's free faces can set its gap. The melt's height is fixed by an assumed volume for each oxide, which the added thickness mostly repeats.", "note": "This is one small glass. Its step scatters from glass to glass by 0.6 to 1.2 V, depending on the layer, so only the mean of many is a prediction. A state's shares are as our DFT code divides it among the atoms, and another division would give other shares.", "caution": "Some of these results are doubtful; see the notes after them.", "zero_of_the_shifts": "The blank only adds HfO₂ to HfO₂, which should shift nothing, yet its vacuum step lies 0.26 ± 0.05 V from that of the stack with no layer, for an unknown cause. So the zero of these shifts is unsure by about that much, and those from the blank were mostly more negative than the measured ones.", "threshold_shift_of_all_cells_V": {"mean": -0.287, "standard_error": 0.082, "cells": 128, "mean_from_the_stack_with_no_layer": -0.023}, "r2SCAN": {"vacuum_step_hafnia_less_silica_eV": -1.489, "slab_gap_eV": 4.045, "highest_filled_state_shares": {"O": 0.94, "Si": 0.01, "Hf": 0.0, "Dy": 0.03, "Al": 0.02}, "lowest_empty_state_shares": {"O": 0.41, "Si": 0.0, "Hf": 0.57, "Dy": 0.01, "Al": 0.0}, "threshold_shift_V": -0.213, "largest_force_left_eV_per_angstrom": 0.721, "dopants": {"Al": {"effective_coordination_number": 3.49, "oxygen_bond_angstrom": 1.748, "share_of_its_oxygens_on_Si": 0.71, "share_of_its_oxygens_on_Hf": 0.14}, "Dy": {"effective_coordination_number": 5.32, "oxygen_bond_angstrom": 2.265, "share_of_its_oxygens_on_Si": 0.56, "share_of_its_oxygens_on_Hf": 0.59}}, "Si_O_Si_bridges": 38, "oxygens_on_one_Si": 20, "O_O_bonds": 0}, "structure_from_the_learned_potentials": {"cell_angstrom": [10.5, 10.5, 29.0], "elements": "O O O O O Si Si Si Si O Si Si O O O O O O O O Si Si O O Si Si O O O O Si O O Si Si O O Si O O Si Si Si Si O Si O O O O O O Si Si O O O Si O O O O O Si O O O O O Si O O Hf O Hf Hf Hf Hf O O O O O O O O O O O Hf O O O O O O O O O O O O O O Hf Hf Hf O O O O O Hf Hf Hf O O O O O Hf Hf Hf Hf Hf Hf O Hf O Hf Hf O O O O O Hf Hf O O Hf O O O Dy O O O Dy Dy Al O Dy O O Dy Dy O O O O O O Al", "tags": "01101001111001001110010101100011110000111111101110000111000000000011100122111121112121122122212112121221121221212121121212212222112211112122211211111111111111111111", "positions_angstrom": [[1.5, 6.109, 8.606], [0.068, 2.263, 11.574], [7.289, 6.108, 15.297], [9.453, 1.032, 5.279], [7.316, 6.645, 12.851], [4.208, 8.184, 6.284], [9.647, 2.476, 6.074], [6.278, 5.922, 11.787], [6.609, 7.154, 14.283], [3.914, 9.326, 10.655], [7.381, 4.075, 9.587], [3.072, 6.487, 8.472], [7.533, 4.379, 7.975], [5.757, 4.634, 12.667], [8.498, 3.562, 5.66], [2.8, 2.696, 7.598], [2.162, 1.484, 9.802], [9.287, 4.848, 12.615], [5.294, 7.173, 11.55], [9.347, 2.106, 7.637], [7.524, 4.675, 6.389], [10.212, 5.941, 11.835], [7.769, 8.031, 7.717], [9.474, 9.954, 12.263], [6.704, 9.218, 7.747], [0.233, 7.035, 9.023], [4.207, 4.81, 15.832], [3.265, 4.152, 5.514], [8.193, 6.123, 6.004], [9.105, 8.671, 5.477], [1.83, 0.078, 13.745], [1.924, 4.776, 17.457], [9.208, 0.772, 9.793], [6.394, 1.877, 11.416], [9.963, 10.041, 5.79], [0.976, 9.902, 5.271], [5.645, 8.907, 6.562], [2.952, 1.328, 8.462], [6.011, 0.438, 10.819], [3.231, 0.528, 14.423], [4.169, 6.472, 15.573], [3.846, 7.769, 11.164], [9.167, 2.064, 10.807], [2.831, 3.976, 16.414], [10.02, 6.082, 10.215], [2.338, 2.895, 6.041], [7.957, 1.924, 11.898], [3.458, 6.733, 9.998], [6.997, 5.442, 10.405], [3.351, 7.867, 7.637], [0.69, 3.065, 5.909], [9.98, 10.101, 7.412], [4.397, 5.188, 6.152], [5.008, 10.18, 9.823], [5.892, 9.047, 9.112], [2.614, 6.73, 15.332], [5.934, 4.643, 5.949], [2.359, 10.478, 5.886], [3.961, 5.355, 7.72], [3.424, 9.337, 5.464], [2.252, 0.192, 7.518], [2.692, 1.472, 5.291], [4.458, 0.77, 8.726], [8.807, 7.499, 6.61], [10.143, 7.243, 7.474], [4.354, 6.725, 5.537], [0.488, 8.441, 9.814], [8.813, 3.427, 9.998], [6.274, 2.974, 10.183], [9.003, 0.622, 8.194], [7.481, 0.161, 7.764], [6.889, 8.743, 14.393], [3.985, 4.97, 23.301], [5.135, 3.219, 23.725], [0.198, 8.149, 16.836], [5.616, 3.378, 17.375], [1.499, 7.185, 13.776], [5.653, 6.529, 18.458], [10.385, 3.229, 23.729], [1.272, 10.221, 20.073], [1.937, 8.817, 17.536], [10.361, 7.181, 15.12], [2.693, 3.227, 23.676], [6.78, 3.29, 20.126], [5.456, 4.97, 21.912], [3.591, 2.647, 17.016], [9.884, 9.755, 16.162], [5.455, 8.472, 21.909], [10.382, 10.228, 23.724], [5.439, 9.875, 18.321], [7.94, 10.226, 23.675], [7.982, 8.476, 21.717], [5.456, 1.474, 21.906], [6.904, 8.447, 18.075], [2.691, 10.224, 23.672], [9.105, 0.067, 19.369], [0.694, 1.167, 14.334], [2.735, 1.479, 21.717], [1.625, 10.456, 12.1], [2.733, 8.478, 21.712], [1.706, 6.866, 19.974], [5.132, 10.222, 23.722], [5.13, 6.72, 23.724], [2.168, 3.632, 14.997], [8.237, 8.615, 19.529], [1.321, 10.229, 22.199], [0.285, 1.376, 19.356], [7.984, 4.975, 21.72], [10.381, 6.725, 23.725], [4.86, 7.213, 16.777], [7.939, 6.729, 23.675], [7.174, 6.618, 19.954], [6.574, 3.223, 22.2], [7.582, 1.495, 19.641], [1.324, 3.229, 22.201], [4.517, 8.067, 19.239], [9.667, 7.858, 18.465], [7.985, 1.478, 21.718], [6.642, 10.163, 20.053], [7.942, 3.226, 23.676], [1.414, 4.972, 19.348], [3.983, 8.472, 23.298], [9.234, 8.475, 23.303], [8.198, 4.711, 19.543], [6.57, 6.722, 22.2], [9.237, 4.975, 23.304], [2.689, 6.727, 23.668], [3.988, 1.472, 23.3], [1.161, 5.485, 12.558], [9.815, 1.331, 15.751], [6.572, 10.224, 22.199], [0.205, 8.478, 21.913], [1.263, 3.076, 20.027], [6.237, 1.534, 18.115], [8.161, 0.638, 14.909], [10.034, 5.224, 19.113], [9.237, 1.478, 23.304], [2.588, 8.715, 19.5], [0.207, 1.481, 21.913], [2.734, 4.972, 21.715], [1.319, 6.726, 22.196], [9.127, 2.681, 19.154], [4.638, 4.846, 18.488], [0.205, 4.976, 21.911], [4.188, 3.331, 13.669], [10.317, 7.541, 12.37], [1.315, 9.158, 14.31], [2.509, 2.7, 12.476], [0.565, 3.484, 13.473], [6.058, 0.446, 14.671], [1.714, 1.614, 11.393], [5.578, 1.877, 12.83], [2.835, 0.432, 16.751], [7.1, 4.786, 17.858], [4.972, 10.316, 16.439], [7.698, 4.305, 14.227], [9.101, 9.049, 14.083], [2.806, 7.76, 12.381], [3.597, 10.444, 18.772], [9.454, 3.185, 15.059], [4.995, 6.849, 14.238], [0.685, 1.368, 17.409], [6.048, 2.927, 15.407], [0.183, 9.124, 11.397]]}, "structure_after_r2SCAN": {"cell_angstrom": [10.5, 10.5, 29.0], "elements": "O O O O O Si Si Si Si O Si Si O O O O O O O O Si Si O O Si Si O O O O Si O O Si Si O O Si O O Si Si Si Si O Si O O O O O O Si Si O O O Si O O O O O Si O O O O O Si O O Hf O Hf Hf Hf Hf O O O O O O O O O O O Hf O O O O O O O O O O O O O O Hf Hf Hf O O O O O Hf Hf Hf O O O O O Hf Hf Hf Hf Hf Hf O Hf O Hf Hf O O O O O Hf Hf O O Hf O O O Dy O O O Dy Dy Al O Dy O O Dy Dy O O O O O O Al", "tags": "01101001111001001110010101100011110000111111101110000111000000000011100122111121112121122122212112121221121221212121121212212222112211112122211211111111111111111111", "positions_angstrom": [[1.5, 6.109, 8.606], [0.058, 2.321, 11.571], [7.0, 6.607, 15.534], [9.453, 1.032, 5.279], [7.338, 6.723, 13.016], [4.208, 8.184, 6.284], [9.647, 2.476, 6.074], [6.383, 6.042, 11.802], [6.536, 7.527, 14.239], [3.921, 9.351, 10.626], [7.432, 4.14, 9.596], [3.072, 6.487, 8.472], [7.533, 4.379, 7.975], [5.711, 4.831, 12.609], [8.498, 3.562, 5.66], [2.8, 2.696, 7.598], [2.108, 1.516, 9.751], [9.268, 4.966, 12.662], [5.47, 7.327, 11.445], [9.347, 2.106, 7.637], [7.524, 4.675, 6.389], [10.171, 5.99, 11.77], [7.769, 8.031, 7.717], [9.51, 10.052, 12.231], [6.704, 9.218, 7.747], [0.232, 7.05, 9.002], [4.269, 5.136, 15.306], [3.265, 4.152, 5.514], [8.193, 6.123, 6.004], [9.105, 8.671, 5.477], [1.847, 0.134, 13.632], [2.447, 4.962, 17.27], [9.233, 0.769, 9.79], [6.393, 1.948, 11.346], [9.963, 10.041, 5.79], [0.976, 9.902, 5.271], [5.645, 8.907, 6.562], [2.952, 1.328, 8.462], [6.017, 0.497, 10.782], [3.246, 0.494, 14.309], [4.111, 6.798, 15.348], [3.954, 7.791, 11.108], [9.169, 2.057, 10.811], [3.203, 4.122, 16.155], [9.979, 6.095, 10.157], [2.338, 2.895, 6.041], [7.937, 1.902, 11.871], [3.551, 6.715, 9.979], [7.144, 5.515, 10.448], [3.351, 7.867, 7.637], [0.69, 3.065, 5.909], [9.98, 10.101, 7.412], [4.397, 5.188, 6.152], [5.026, 10.197, 9.813], [5.912, 9.057, 9.12], [2.51, 7.054, 15.298], [5.934, 4.643, 5.949], [2.359, 10.478, 5.886], [3.961, 5.355, 7.72], [3.424, 9.337, 5.464], [2.252, 0.192, 7.518], [2.692, 1.472, 5.291], [4.458, 0.77, 8.726], [8.807, 7.499, 6.61], [10.143, 7.243, 7.474], [4.354, 6.725, 5.537], [0.481, 8.464, 9.768], [8.826, 3.424, 10.001], [6.28, 3.071, 10.155], [9.003, 0.622, 8.194], [7.481, 0.161, 7.764], [7.027, 9.053, 14.19], [4.622, 5.08, 22.92], [5.772, 3.329, 23.345], [0.767, 8.26, 16.536], [6.181, 3.448, 17.201], [1.481, 7.219, 13.585], [6.356, 6.776, 17.686], [11.021, 3.339, 23.349], [1.919, 10.33, 19.729], [2.469, 9.058, 17.276], [10.37, 7.259, 14.981], [3.329, 3.337, 23.296], [7.351, 3.394, 19.69], [6.092, 5.08, 21.531], [4.138, 2.878, 16.681], [10.355, 9.917, 16.128], [6.091, 8.582, 21.529], [11.018, 10.338, 23.344], [6.024, 10.042, 17.966], [8.576, 10.336, 23.294], [8.618, 8.586, 21.337], [6.092, 1.584, 21.526], [7.536, 8.655, 17.574], [3.327, 10.334, 23.292], [9.73, 0.144, 19.083], [0.761, 1.275, 14.194], [3.371, 1.589, 21.336], [1.652, 10.538, 11.992], [3.369, 8.588, 21.332], [2.313, 7.002, 19.643], [5.769, 10.333, 23.341], [5.766, 6.831, 23.344], [2.318, 3.657, 14.895], [8.81, 8.712, 19.134], [1.957, 10.339, 21.818], [0.891, 1.461, 19.098], [8.62, 5.085, 21.339], [11.017, 6.835, 23.345], [4.807, 7.466, 16.593], [8.575, 6.839, 23.295], [7.772, 6.727, 19.429], [7.21, 3.333, 21.819], [8.218, 1.577, 19.272], [1.96, 3.339, 21.821], [5.251, 8.218, 18.853], [10.29, 7.935, 18.177], [8.621, 1.588, 21.338], [7.266, 10.254, 19.686], [8.579, 3.336, 23.296], [1.922, 5.118, 19.122], [4.619, 8.582, 22.917], [9.87, 8.586, 22.922], [8.719, 4.856, 19.096], [7.206, 6.832, 21.82], [9.873, 5.085, 22.923], [3.325, 6.838, 23.288], [4.625, 1.582, 22.92], [1.151, 5.526, 12.42], [10.14, 1.513, 15.816], [7.208, 10.334, 21.819], [0.841, 8.588, 21.532], [1.847, 3.187, 19.702], [6.874, 1.569, 17.771], [8.506, 0.75, 14.999], [10.556, 5.341, 18.823], [9.873, 1.588, 22.924], [3.297, 8.812, 19.14], [0.843, 1.591, 21.533], [3.37, 5.082, 21.334], [1.955, 6.836, 21.816], [9.71, 2.734, 18.637], [5.362, 5.08, 17.992], [0.841, 5.087, 21.53], [4.21, 3.534, 13.438], [10.313, 7.597, 12.26], [1.265, 9.195, 14.076], [2.531, 2.833, 12.331], [0.619, 3.556, 13.421], [6.474, 0.803, 14.46], [1.702, 1.702, 11.335], [5.549, 2.016, 12.725], [3.301, 0.59, 16.545], [7.819, 4.788, 17.288], [5.41, 10.563, 16.132], [7.967, 4.722, 14.602], [9.276, 9.247, 14.138], [2.91, 7.703, 12.322], [4.235, 10.597, 18.543], [9.694, 3.376, 15.13], [4.924, 7.366, 14.059], [1.306, 1.514, 17.178], [6.523, 3.207, 15.245], [0.163, 9.21, 11.317]]}, "notes_on_the_results": {"known_limit": "Where our DFT code holds a lanthanide's 4f shell in the core, it uses pslibrary's PAW files with an added f projector. That projector was set by agreement with VASP, so a repeat in VASP isn't wholly independent. "}, "run_times": ["melt and quench of 2 cells with the learned potential PET-MAD, 64 runs (164 atoms): 2,226 to 5,604 s each on 4 vCPUs (AMD EPYC, Intel Xeon).", "r²SCAN relaxation in our DFT code, 128 runs (164 atoms): 126 to 999 s each on 16 vCPUs (AMD EPYC, Intel Xeon).", "HSE06 single point in our DFT code, 4 runs (164 atoms): 630 to 1,630 s each on 16 vCPUs (AMD EPYC, Intel Xeon)."]}